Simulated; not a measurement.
{"formula": "TlAgSe2", "space_group": "P6_3/mcm", "property": "relaxed structure and ground state", "method": {"name": "PBE", "program": "dft", "in_general": "The crystal is relaxed with density functional theory in a plane-wave PAW code, using PBE, a GGA functional, with spin. DFT starts from a learned potential's guess (PET-MAD or PET-OMat) where that lies near the starting structure, and from the starting structure too where the guess goes far. A few collinear magnetic orders are tried wherever a moment survives, and the relaxation keeps the starting symmetry unless such an order lowers it. All this is at 0 K, for perfectly ordered crystals, without zero-point energy, spin–orbit coupling, a Hubbard U or long-range dispersion forces."}, "caution": "Some of these results are doubtful; see the notes after them.", "values": {"volume_Å3_per_atom": 29.39, "density_g_per_cm3": 6.64, "formation_energy_eV_per_atom": 0.066, "band_gap_eV": 0.0, "magnetic_order": "none"}, "structure": {"cell": {"a": 10.483, "c": 7.411}, "sites": [["Tl", "2a", 0, 0, 0.25], ["Tl", "4c", "1/3", "2/3", 0.25], ["Ag", "6g", 0.2893, 0, 0.25], ["Se", "12i", 0.2017, 0.4034, 0]], "relaxed_in": "PBE", "starting_structure": "a measured one from the Crystallography Open Database", "before_relaxation": {"space_group": "P-31m", "cell": {"a": 9.7, "c": 8.25}, "sites": [["Tl", "2e", 0, 0, 0.242], ["Tl", "4h", "1/3", "2/3", 0.242], ["Ag", "6k", 0.35, 0, 0.242], ["Se", "6i", 0.142, 0.858, 0], ["Se", "6j", 0.142, 0.858, 0.5]]}}, "measured": ["The calculation began from the structure of COD 1509541 (Kristallografiya 10 199 1965)."], "notes_on_the_results": {"notes": ["Relaxed TlAgSe₂: space group P6_3/mcm, 24 atoms in the primitive cell, 29.39 Å³ per atom, 6.64 g/cm³", "The crystal began in space group P-31m with 24 atoms in the primitive cell, and ended within 0.03 Å of this higher symmetry.", "Neighbours: Tl1 has 3 Ag at 3.03 Å and 2 Tl at 3.71 Å. Tl2 has 6 Se at 3.02 Å [TlSe₆ trigonal prism]. Ag has 4 Se at 2.61 Å and 1 Tl at 3.03 Å [AgSe₄ square]. Se has 2 Ag at 2.61 Å (133° apart) and 2 Tl at 3.02 Å.", "DFT ends in this structure both from the starting structure and from a learned potential's guess.", "Formation energy: 0.066 eV per atom, from hcp Tl (space group P6_3/mmc), fcc Ag (space group Fm-3m) and trigonal Se (space group P3_121).", "Magnetism: no moments. No lower state came from starting with parallel or opposed spins.", "Band gap (PBE): none, so it is a metal. The density of states at the Fermi level, averaged over about 0.1 eV, is 0.71 per eV per atom."], "on_the_method": {"caveats": ["This structure dates from 1965 and is probably wrong: it has flat rings of six Se, and most of its Tl has no bond to Se."]}}, "run_times": {"this_calculation": ["The learned potential PET-MAD, first guess at the structure, which DFT may not use (24 atoms): 13 s on 4 vCPUs (AMD EPYC).", "PBE single point, 3 runs (24 atoms): from 25 s (80 k-points, light settings) to 63 s (24 k-points, spin-polarised) on 4 vCPUs (Intel Xeon), summing to 2.4 min.", "PBE single point, 9 runs (spin-polarised, light settings): from 8 s (24 atoms, 80 k-points) to 41 s (48 atoms, 40 k-points) on 16 vCPUs, summing to 2.7 min.", "PBE relaxation, 4 runs (24 atoms): from 9 s (36 k-points, 2 steps) to 40 s (36 k-points, 11 steps) on 16 vCPUs (AMD EPYC), summing to 83 s.", "PBE single point with band energies (24 atoms, 96 k-points, bands at 64 k-points): 21 s on 16 vCPUs (AMD EPYC).", "Together these used 82 vCPU-minutes."]}}